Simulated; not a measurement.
{"formula": "Rb2Ce2ZrSe6", "space_group": "C2/m", "property": "altermagnetism and spin splitting", "method": {"name": "r²SCAN+rVV10", "program": "dft", "known_error": "Its classing of a given order agreed with a second analysis for all 137 antiferromagnets in our tests, so it is as sure as the calculated order and structure."}, "notes": ["These values belong to the calculated collinear order, which may well not be the real one, and another order would have others.", "The remaining notes are on the crystal's structure and ground state.", "r²SCAN leaves the 4f electron of trivalent Ce at the Fermi level, which can make an insulator a metal. A partly filled 4f shell has several states in r²SCAN, and a calculation can end in one that is up to 0.1 eV per atom above the lowest.", "Beside the open 4f shell of trivalent Ce, Eu or Yb, the gap in r²SCAN+rVV10 usually opens at the 4f levels, and was 4 to 8 times too narrow in our tests on five oxides.", "r²SCAN+rVV10 can choose the wrong magnetic order, or give one to a crystal that really has none."], "caution": "The crystal's structure or ground state is in some doubt; see the notes after the results.", "structure": {"cell": {"a": 7.323, "b": 12.522, "c": 8.382, "beta": 107.46}, "sites": [["Rb", "4g", 0, 0.1726, 0], ["Ce", "4h", 0, 0.3337, 0.5], ["Zr", "2c", 0, 0, 0.5], ["Se", "4i", 0.2384, 0, 0.3054], ["Se", "8j", 0.2223, 0.154, 0.6955]], "relaxed_in": "r²SCAN+rVV10", "starting_structure": "a calculated one from the Alexandria database"}, "values": {"is_altermagnet": false, "largest_spin_moment_within_a_sphere_μB": 1.01}, "ground_state": {"method": "r²SCAN+rVV10", "program": "dft", "energy_above_hull_meV_per_atom": 24, "magnetic_order": "antiferromagnetic", "kind_of_order_is_decided_in_this_method": false}, "notes_on_the_results": {"notes": ["In the calculated order, spins are opposed in all of the Ce–Ce pairs at 4.17 Å and in all at 4.22 Å. The real crystal's pattern can be another.", "It isn't an altermagnet, since an inversion takes one spin's atoms to the other's, which makes the two spins' bands the same at every k-point. None of the orders that were searched is one.", "The remaining notes are on the crystal's structure and ground state.", "The magnetic order is undecided, since the lowest states are too close to rank with confidence.", "The gap depends on the order: in r²SCAN+rVV10 and on the same k-points, another state, with a net moment of 2.0 μB per formula unit, has a gap that is 0.09 eV narrower."]}}